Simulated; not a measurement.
{"formula": "Na3Cd2RhO6", "space_group": "C2/m", "property": "altermagnetism and spin splitting", "method": {"name": "r²SCAN", "program": "dft", "known_error": "Its classing of a given order agreed with a second analysis for all 137 antiferromagnets in our tests, so it is as sure as the calculated order and structure."}, "notes": ["These values belong to the calculated collinear order, which may well not be the real one, and another order would have others.", "The remaining notes are on the crystal's structure and ground state.", "Without a U, r²SCAN can turn an insulating oxide or halide with moments into a metal.", "r²SCAN can give a metal moments that are too large, or that the real one lacks, and can choose the wrong order."], "caution": "The crystal's structure or ground state is in some doubt; see the notes after the results.", "structure": {"cell": {"a": 5.656, "b": 9.763, "c": 5.646, "beta": 110.16}, "sites": [["Na", "2a", 0, 0, 0], ["Na", "4g", 0, 0.3331, 0], ["Cd", "4h", 0, 0.168, 0.5], ["Rh", "2d", 0, 0.5, 0.5], ["O", "4i", 0.2815, 0, 0.7059], ["O", "8j", 0.2175, 0.3536, 0.7169]], "relaxed_in": "r²SCAN", "starting_structure": "a calculated one from the Open Quantum Materials Database"}, "values": {"is_altermagnet": false, "largest_spin_moment_within_a_sphere_μB": 0.91}, "ground_state": {"method": "r²SCAN", "program": "dft", "energy_above_hull_meV_per_atom": 17, "magnetic_order": "antiferromagnetic", "kind_of_order_is_decided_in_this_method": false}, "notes_on_the_results": {"notes": ["In the calculated order, spins are opposed in 1/4 of the Rh–Rh pairs at 5.65 Å and in all at 6.47 Å. The real crystal's pattern can be another.", "It isn't an altermagnet, since a translation takes one spin's atoms to the other's, which makes the two spins' bands the same at every k-point. None of the orders that were searched is one.", "The remaining notes are on the crystal's structure and ground state.", "The magnetic order is undecided, since the lowest states are too close to rank with confidence.", "The ground state leaves out spin–orbit coupling, which is strong on Rh, and can change or remove the moments, and with them the order and any gap."]}}